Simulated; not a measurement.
{"formula": "MoO2F2", "space_group": "Cmcm", "property": "orbital make-up of the electronic states", "method": {"name": "r²SCAN+rVV10, with Löwdin's projections of the states", "program": "our DFT code", "known_error": "In our tests on 61 crystals, our DFT code and VASP agreed within 0.05 eV on a centre and 1 point on a share nine times in ten, but another choice of orbitals often changes a share by 10 to 60% of itself, and typically moves a centre by 0.1 eV, or by 0.3 for an early metal's d and 0.7 for a metal's p."}, "notes": ["Our DFT code projects the states on free atoms' orbitals, made orthogonal by Löwdin's method, and our own script averages over energy, so counts and shares are approximate.", "A shell's centre is the mean energy of the middle 80% of its filled states, over all its element's atoms, and its marks are the means around their 10% and 90% points. Its count includes its share of the bonds, so a formally empty shell has one too.", "What a shell has below the lowest energy that is counted, as in the 2s bands of N, O and F, is left out, so its count can be short.", "Energies are from the valence-band top, and states are counted down to −12 eV. A shell may have gaps between its marks, so its centre is a mean and needn't be a level. Weight in a distant band can pull a mark far out, and the centre too.", "The shares of the highest filled and the lowest empty state are means over any states that are degenerate with them. Those within 0.3 eV can differ, since a flatter band nearby can outweigh that state.", "The rest of the states lies in shells that aren't named, such as most elements' outer s, or in no orbital, as between the atoms. Most metals' empty p shells aren't projected on, so their neighbours' counts and shares take in part of that weight.", "The remaining notes are on the crystal's structure and ground state.", "In a wide-gap oxide of Ti, V, Nb, Ta, Mo or W, the gap in r²SCAN+rVV10 is typically 0 to 15% below the measured edge of absorption, by our tests."], "structure": {"cell": {"a": 5.517, "b": 5.593, "c": 8.182}, "sites": [["Mo", "4c", 0, 0.1663, 0.25], ["O", "8g", 0.2439, 0.9768, 0.25], ["F", "8f", 0, 0.2543, 0.0318]], "relaxed_in": "r²SCAN+rVV10", "starting_structure": "a calculated one from the Alexandria database"}, "values": {"filled_shells": {"Mo 4d": {"electrons_per_atom": 3.2, "centre_eV": -4.31, "lower_mark_eV": -5.6, "upper_mark_eV": -2.3}, "O 2p": {"electrons_per_atom": 4.6, "centre_eV": -2.38, "lower_mark_eV": -5.1, "upper_mark_eV": -0.8}, "F 2p": {"electrons_per_atom": 5.4, "centre_eV": -3.0, "lower_mark_eV": -4.9, "upper_mark_eV": -1.4}}, "shares_within_0.3_eV_of_the_valence_band_top_percent": {"O 2p": 99, "the rest": 1}, "shares_within_0.3_eV_of_the_conduction_band_bottom_percent": {"Mo 4d": 63, "O 2p": 24, "F 2p": 10, "the rest": 3}, "shares_of_the_highest_filled_state_percent": {"O 2p": 99, "the rest": 1}, "shares_of_the_lowest_empty_state_percent": {"Mo 4d": 64, "O 2p": 28, "F 2p": 3, "the rest": 5}}, "ground_state": {"method": "r²SCAN+rVV10", "program": "our DFT code", "energy_above_hull_meV_per_atom": 0, "magnetic_order": "none"}, "run_times": {"this_property": ["Our DFT code, r²SCAN+rVV10 single point with density of states (10 atoms, 147 k-points, 1,372-point k-mesh for the density of states): 9 s on 16 vCPUs (AMD EPYC)."]}}